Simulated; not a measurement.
{"formula": "Ti5AlSn3", "space_group": "P6_3/mcm", "property": "orbital make-up of the electronic states", "method": {"name": "r²SCAN, with Löwdin's projections of the states", "program": "our DFT code", "known_error": "In our tests on 61 crystals, our DFT code and VASP agreed within 0.05 eV on a centre and 1 point on a share nine times in ten, but another choice of orbitals often changes a share by 10 to 60% of itself, and typically moves a centre by 0.1 eV, or by 0.3 for an early metal's d and 0.7 for a metal's p."}, "notes": ["Our DFT code projects the states on free atoms' orbitals, made orthogonal by Löwdin's method, and our own script averages over energy, so counts and shares are approximate.", "A shell's centre is the mean energy of the middle 80% of its filled states, over all its element's atoms, and its marks are the means around their 10% and 90% points. Its count includes its share of the bonds, so a formally empty shell has one too.", "Energies are from the Fermi level, and states are counted down to −17 eV. A shell may have gaps between its marks, so its centre is a mean and needn't be a level. Weight in a distant band can pull a mark far out, and the centre too.", "Densities of states are of both spins, and are converged to about 5%, except beside narrow peaks and in dips. Those at the Fermi level are averaged over about 0.1 eV, so beside a steep edge they take in its tail.", "The rest of the states lies in shells that aren't named, such as most elements' outer s, or in no orbital, as between the atoms. Most metals' empty p shells aren't projected on, so their neighbours' counts and shares take in part of that weight.", "These states are calculated without spin–orbit coupling, which would split Sn 5p.", "The remaining notes are on the crystal's structure and ground state.", "r²SCAN can give a metal moments that are too large, or that the real one lacks, and can choose the wrong order."], "values": {"filled_shells": {"Ti 3d": {"electrons_per_atom": 3.0, "centre_eV": -1.46, "lower_mark_eV": -4.2, "upper_mark_eV": -0.3}, "Al 3p": {"electrons_per_atom": 2.3, "centre_eV": -3.24, "lower_mark_eV": -7.6, "upper_mark_eV": -0.7}, "Sn 5s": {"electrons_per_atom": 1.4, "centre_eV": -7.94, "lower_mark_eV": -9.5, "upper_mark_eV": -4.7}, "Sn 5p": {"electrons_per_atom": 3.1, "centre_eV": -2.95, "lower_mark_eV": -5.6, "upper_mark_eV": -1.2}}, "states_at_the_fermi_level_per_eV_per_atom": 0.61, "mean_states_per_eV_per_atom_in_ranges_from_the_fermi_level": {"−1.5 to 0 eV": 0.8, "−0.3 to 0 eV": 0.7, "0 to 0.3 eV": 0.57, "0 to 1.5 eV": 0.92}, "shares_at_the_fermi_level_percent": {"Ti 3d": 85, "Sn 5p": 5, "Al 3p": 4, "Sn 5s": 1, "the rest": 5}, "states_at_the_fermi_level_per_eV_per_atom_of_its_element": {"Ti 3d": 0.94, "Al 3p": 0.23, "Sn 5s": 0.01, "Sn 5p": 0.093}}, "structure": {"cell": {"a": 8.218, "c": 5.589}, "sites": [["Ti", "4d", "1/3", "2/3", 0], ["Ti", "6g", 0.2718, 0, 0.25], ["Al", "2b", 0, 0, 0], ["Sn", "6g", 0.6155, 0, 0.25]], "relaxed_in": "r²SCAN", "starting_structure": "a calculated one from the Alexandria database"}, "ground_state": {"method": "r²SCAN", "program": "our DFT code", "energy_above_hull_meV_per_atom": 0, "magnetic_order": "antiferromagnetic"}, "notes_on_the_results": {"notes": ["Within 1.5 eV of the Fermi level the density of states, per eV and atom and averaged over about 0.1 eV, is highest (1.62) at +1.40 eV. Within 1.5 eV of the Fermi level it is lowest (0.57) at +0.30 eV."]}, "run_times": {"this_property": ["Our DFT code, r²SCAN single point with density of states (36 atoms, 105 k-points, 480-point k-mesh for the density of states, spin-polarised): 27 min on 16 vCPUs (AMD EPYC)."]}}